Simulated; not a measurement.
{"formula": "MgGaAlTeSe3", "space_group": "P1", "property": "spin–orbit splittings at the band edges", "method": {"name": "r²SCAN with spin–orbit coupling", "program": "dft", "known_error": "In our tests on 11 semiconductors with no atom heavier than tellurium, r²SCAN's split-off energies were typically 5% under the measured ones (in Carrier and Wei, arXiv:cond-mat/0403409), while its gaps are usually too narrow, and its spin splittings have had only one test against measurement (Sakano et al., arXiv:1205.3005)."}, "notes": ["The bands, and so the gap, were made self-consistent with spin–orbit coupling, with no atom moved.", "The remaining notes are on the crystal's structure and ground state.", "The gap in r²SCAN+rVV10 is typically 20 to 30% too narrow, by our tests."], "structure": {"cell": {"a": 5.798, "b": 5.914, "c": 6.777, "alpha": 114.26, "beta": 114.51, "gamma": 91.06}, "sites": [["Mg", "1a", 0, 0, 0], ["Ga", "1a", 0.5276, 0.4895, 0.0132], ["Al", "1a", 0.7862, 0.2624, 0.5235], ["Te", "1a", 0.4071, 0.8624, 0.2974], ["Se", "1a", 0.1528, 0.1306, 0.7461], ["Se", "1a", 0.6255, 0.5963, 0.7429], ["Se", "1a", 0.9007, 0.3941, 0.2786]], "relaxed_in": "r²SCAN+rVV10", "starting_structure": "a calculated one from the Open Quantum Materials Database"}, "values": {"r²SCAN_gap_without_the_coupling_eV": 2.46, "r²SCAN_gap_with_the_coupling_eV": 2.38, "valence_top_at": "Γ", "conduction_bottom_at": "Γ", "valence_spin_splitting_meV": 7, "valence_spin_splitting_coefficient_α_eV_Å": 0.12, "conduction_spin_splitting_meV": 0, "conduction_spin_splitting_coefficient_α_eV_Å": 0.14}, "ground_state": {"method": "r²SCAN+rVV10", "program": "dft", "energy_above_hull_meV_per_atom": 37, "magnetic_order": "none"}, "notes_on_the_results": {"notes": ["Without the coupling, neither edge is a threefold level that lies clear of the other bands, so no split-off energy is given.", "Spins at the valence edge: the band's two branches lie 7.4 meV apart. The edge lies 0.031 Å⁻¹ from Γ, where time reversal makes them meet, and under 1 meV higher than the band there. Near Γ they part by 2αk, with a linear coefficient α of 0.12 eV Å roughly along [2 −1 1], 0.10 roughly along [3 2 −1], and next to nothing at right angles to both. The spins mix Rashba's pattern with Dresselhaus's. Their component along any one axis makes up at most 67% of their squared length, with each direction of k weighted by its splitting squared. But the spin–orbit field that splits the branches keeps less to one axis than the spins do, since they follow it more fully along some axes than along others. The field's share, which is the largest α² over the sum of α² along α's three principal axes, is 57%, and counts as the overall share. Rashba's pattern makes up 41% of the spins' squared length, with the same weights.", "Spins at the conduction edge: the band's two branches lie within 1 meV of each other. Near Γ they part by 2αk, with a linear coefficient α of 0.14 eV Å along [3 −1 3], 0.09 along [3 3 1], and next to nothing at right angles to both. The spins mix Rashba's pattern with Dresselhaus's. Their component along any one axis makes up at most 66% of their squared length, with each direction of k weighted by its splitting squared. Rashba's pattern makes up 69% of the spins' squared length, with the same weights."]}, "run_times": {"this_property": ["r²SCAN single point (7 atoms, 4×4×4 k-mesh): 18 s on 4 vCPUs (AMD EPYC).", "r²SCAN single point (7 atoms, 252 k-points): 13 s on 16 vCPUs (AMD EPYC).", "r²SCAN single point with band energies (7 atoms, 4×4×4 k-mesh, bands at 197 k-points): 17 s on 16 vCPUs (AMD EPYC).", "r²SCAN single point with band energies (7 atoms, 4×4×4 k-mesh, bands at 29 k-points): 25 s on 4 vCPUs (AMD EPYC).", "r²SCAN+SOC single point with band energies (7 atoms, 4×4×4 k-mesh, with a search for the band edges over many further k-points): 35 s on 16 vCPUs (AMD EPYC).", "Together these used 20 vCPU-minutes."]}}